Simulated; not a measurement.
{"subject": "a clean grain boundary", "material": "Ir (fcc)", "boundary": "Σ67 (972)[-111] symmetric tilt boundary", "method": "Plane-wave PAW DFT in our DFT code, at 0 K, without vibrations or spin–orbit coupling. The cell is a periodic bicrystal of 144 atoms, with two equivalent boundaries about 12 Å apart. r²SCAN relaxed its atoms (to 0.01 eV/Å, from a shaken start in place of the program's test for saddles) and its third vector, with the other two held at r²SCAN's bulk lattice. The boundary's energy is the bicrystal's excess over the perfect crystal, on the same k-points in the plane. The work of separation is the energy to part one boundary into two faces in the same repeat, so it has no plastic work and no larger reconstruction. The faces are as the cut leaves them, and may keep part of the boundary. r²SCAN relaxed the faces on a coarser mesh, and their energy is on the bicrystal's. The values in PBEsol and RPBE are single points on r²SCAN's structures, scaled evenly to each method's own bulk volume. The bicrystal's mesh has 42 k-points, a Gaussian smearing of 0.15 eV is extrapolated to none, and the smooth cutoff's middle is 570 eV in r²SCAN, 450 eV in PBEsol and 450 eV in RPBE. The search for lower electronic states was on for these energies.", "search": "Potentials only proposed the structures. 1,270 trials, many with annealing, varied the grains' slide and the boundary's number of atoms, in one coincidence cell alone. Most ran on the learned potential NEP89, and the learned potential PET-MAD ranked the best. The first two searches, which were independent, ended on the same energy. r²SCAN relaxed 3 candidates, and this is the lowest that ended soundly, or the simplest within 0.003 J/m² plus 0.7% of it. The cut is the weakest that the potential found among 134 flat and wavy ones, with the two weakest compared in r²SCAN.", "lab_check": "This sort missed its lab check, of clean boundaries in metals. The median of three of our higher-energy boundaries stood for a polycrystal. The energies were measured hot, and ours are at 0 K. Works of separation are unchecked.", "our_tests": "These are of samples from all our crystals. Of 62 boundaries searched again, about three times as long and from other seeds, 4 fell by 3 to 5% in energy and no other by over 1%. In 30, grains 1.7 times as thick changed the energy by 1.3% on average (at most 6.5%), and the excess volume by 0.03 Å (10% of its mean). Relaxing 13 again, with no symmetry and the program's own tolerances and test for saddles, left 12 within 0.5%, while one grain of the other transformed. On six, VASP's r²SCAN was within 3% of our DFT code's in the work of separation, and in the energy within 4%, or 0.003 J/m² for a twin of 0.02.", "geometry": {"relation": "The upper grain is the lower one turned by 180° about the boundary's normal.", "disorientation_deg": 24.4, "lower_grain's_directions": {"x": "[-111]", "y": "[5 -11 16]"}, "r²SCAN_lattice_constants_A": [3.845, 3.845, 3.845], "in_series": ["symmetric tilt about [-111], at 24.4° (the tilt angle, which is 0° on (110))"]}, "boundary_energy_J_m2": {"r²SCAN": 1.928, "PBEsol": 2.071, "RPBE": 1.749}, "work_of_separation_J_m2": {"r²SCAN": 4.37, "PBEsol": 4.66, "RPBE": 3.52}, "agreement": "The methods agree on the sign of the boundary's energy, and span 17% of r²SCAN's value. The methods agree on the sign of the work of separation, and span 26% of r²SCAN's value.", "r²SCAN_plain_faces": {"about": "r²SCAN relaxed the perfect crystal's slab, 14 Å thick or more and in its smallest repeat, at the flat cut on this plane that the potential found weakest. Where the grains' planes differ, it's the mean of their two slabs. The work to those faces is the work of that cleaving less the boundary's energy.", "work_of_cleaving_the_perfect_crystal_J_m2": 6.3, "work_of_separation_to_those_faces_J_m2": 4.37}, "r²SCAN_form": {"about": "A bond joins atoms within 3.28 Å. An atom is disturbed if its nearest shells, of twelve or more atoms, lie, as a root mean square, over a tenth of the shortest bond from their places in either grain. A hole's radius is the distance from its middle to the nearest nucleus. Counts are for one boundary.", "excess_volume_A3_per_A2": 0.39, "repeat_in_coincidence_cells": 1, "repeat's_area_A2": 85.6, "the_boundary's_plane_is": "a glide plane", "disturbed_atoms_per_nm2": 30.4, "net_bonds_missing_per_nm2": 21.0, "bonds_cut_in_separation_per_nm2": 37.4, "shortest_distances_A": {"bicrystal": {"Ir–Ir": 2.39}, "bulk": {"Ir–Ir": 2.72}}, "roomiest_hole's_radius_A": {"bicrystal": 2.21, "bulk": 1.92}}, "r²SCAN_sites": {"about": "The 12 most disturbed of the boundary's unlike sites, and then the bulk's.", "columns": ["element", "height_over_the_boundary_A", "in_each_repeat", "bonds", "shortest_bond_A", "mean_bond_A", "voronoi_volume_A3", "bader_charge_e"], "rows": [["Ir", 0.56, 2, 9, 2.39, 2.6, 14.5, -0.01], ["Ir", 0.61, 2, 10, 2.5, 2.66, 14.7, -0.04], ["Ir", 1.21, 2, 10, 2.64, 2.78, 17.0, 0.0], ["Ir", 0.6, 2, 12, 2.72, 2.84, 16.5, -0.04], ["Ir", 0.63, 2, 11, 2.64, 2.71, 14.8, -0.02], ["Ir", 1.82, 2, 10, 2.39, 2.66, 14.6, 0.0], ["Ir", 1.41, 2, 10, 2.6, 2.74, 16.6, 0.02], ["Ir", 0.66, 2, 12, 2.65, 2.77, 15.2, -0.01], ["Ir", 0.98, 2, 11, 2.64, 2.79, 16.1, -0.02], ["Ir", 1.99, 2, 11, 2.64, 2.71, 15.0, -0.01], ["Ir", 2.7, 2, 11, 2.63, 2.73, 15.4, 0.01], ["Ir", 1.87, 2, 11, 2.5, 2.71, 14.7, 0.0], ["Ir", "bulk", null, 12, 2.72, 2.72, 14.2, 0.0]]}, "r²SCAN_other_forms": [{"repeat_in_coincidence_cells": 1, "boundary_energy_J_m2": 1.953, "excess_volume_A3_per_A2": 0.36}, {"repeat_in_coincidence_cells": 1, "boundary_energy_J_m2": 1.971, "excess_volume_A3_per_A2": 0.39}], "r²SCAN_structure": {"about": "The relaxed bicrystal, in Cartesian Å. One boundary lies at z = 12.35, and the other at about 0.", "cell": [[6.66, 0.0, 0.0], [2.22, 12.849, 0.0], [0.0, 0.0, 24.69]], "atoms": ["Ir 3.27 4.89 0.56", "Ir 5.59 8.15 0.60", "Ir 3.32 12.07 0.61", "Ir 7.76 6.43 0.63", "Ir 5.55 0.87 0.66", "Ir 3.33 2.28 0.98", "Ir 3.31 9.50 1.21", "Ir 1.07 3.81 1.41", "Ir 7.78 11.03 1.82", "Ir 5.53 5.37 1.87", "Ir 5.57 12.57 1.99", "Ir 3.33 6.96 2.09", "Ir 1.10 1.29 2.20", "Ir 7.75 8.47 2.37", "Ir 5.53 2.79 2.58", "Ir 5.54 9.96 2.70", "Ir 3.34 4.27 3.01", "Ir 3.36 11.47 3.15", "Ir 1.10 5.83 3.26", "Ir 5.56 0.21 3.45", "Ir 5.55 7.40 3.57", "Ir 3.32 1.72 3.75", "Ir 3.33 8.91 3.90", "Ir 1.11 3.25 4.08", "Ir 7.78 10.42 4.34", "Ir 5.55 4.78 4.47", "Ir 5.56 11.97 4.62", "Ir 3.32 6.32 4.75", "Ir 1.11 0.66 4.91", "Ir 7.76 7.85 5.06", "Ir 5.55 2.20 5.24", "Ir 5.55 9.39 5.38", "Ir 3.33 3.73 5.63", "Ir 3.34 10.94 5.81", "Ir 1.11 5.28 5.94", "Ir 7.78 12.46 6.11", "Ir 5.54 6.81 6.24", "Ir 3.33 1.14 6.41", "Ir 3.32 8.34 6.54", "Ir 1.11 2.70 6.71", "Ir 7.77 9.88 6.97", "Ir 5.55 4.23 7.11", "Ir 5.55 11.42 7.28", "Ir 3.33 5.76 7.44", "Ir 1.12 0.10 7.59", "Ir 7.76 7.30 7.72", "Ir 5.55 1.65 7.88", "Ir 5.54 8.85 8.00", "Ir 3.33 3.17 8.27", "Ir 3.33 10.36 8.44", "Ir 1.12 4.70 8.59", "Ir 7.77 11.87 8.77", "Ir 5.54 6.21 8.89", "Ir 3.34 0.59 9.08", "Ir 3.30 7.80 9.19", "Ir 1.10 2.16 9.33", "Ir 7.78 9.31 9.65", "Ir 5.57 3.63 9.76", "Ir 5.57 10.80 9.98", "Ir 3.34 5.13 10.14", "Ir 3.33 12.31 10.25", "Ir 7.75 6.70 10.36", "Ir 5.57 1.05 10.48", "Ir 5.54 8.24 10.53", "Ir 3.37 2.61 10.94", "Ir 3.35 9.77 11.14", "Ir 1.11 4.14 11.37", "Ir 5.55 5.55 11.69", "Ir 5.56 12.84 11.71", "Ir 3.34 7.20 11.73", "Ir 7.73 11.13 11.74", "Ir 1.17 1.53 11.79", "Ir 5.61 7.96 12.90", "Ir 3.29 4.70 12.95", "Ir 5.56 0.77 12.96", "Ir 1.12 6.41 12.98", "Ir 3.33 11.98 13.00", "Ir 5.55 10.56 13.32", "Ir 5.57 3.35 13.55", "Ir 7.81 9.04 13.75", "Ir 1.10 1.81 14.16", "Ir 3.35 7.48 14.21", "Ir 3.31 0.28 14.33", "Ir 5.55 5.89 14.44", "Ir 7.78 11.56 14.55", "Ir 1.13 4.38 14.72", "Ir 3.35 10.06 14.93", "Ir 3.34 2.89 15.04", "Ir 5.54 8.58 15.36", "Ir 5.52 1.38 15.50", "Ir 7.78 7.02 15.61", "Ir 3.32 12.63 15.80", "Ir 3.33 5.45 15.92", "Ir 5.56 11.13 16.10", "Ir 5.55 3.94 16.25", "Ir 7.77 9.60 16.42", "Ir 1.10 2.43 16.69", "Ir 3.33 8.07 16.81", "Ir 3.32 0.87 16.97", "Ir 5.56 6.52 17.10", "Ir 7.77 12.18 17.25", "Ir 1.11 5.00 17.41", "Ir 3.33 10.65 17.58", "Ir 3.33 3.46 17.72", "Ir 5.55 9.12 17.98", "Ir 5.54 1.91 18.15", "Ir 7.77 7.57 18.28", "Ir 1.10 0.38 18.45", "Ir 3.34 6.04 18.58", "Ir 5.55 11.70 18.75", "Ir 5.56 4.51 18.88", "Ir 7.77 10.15 19.06", "Ir 1.11 2.97 19.31", "Ir 3.33 8.62 19.45", "Ir 3.32 1.43 19.63", "Ir 5.55 7.09 19.78", "Ir 7.76 12.75 19.94", "Ir 1.12 5.55 20.07", "Ir 3.33 11.20 20.22", "Ir 3.34 3.99 20.35", "Ir 5.55 9.68 20.61", "Ir 5.55 2.49 20.79", "Ir 7.76 8.15 20.94", "Ir 1.11 0.98 21.12", "Ir 3.34 6.64 21.24", "Ir 5.54 12.26 21.43", "Ir 5.58 5.04 21.54", "Ir 7.78 10.69 21.68", "Ir 1.10 3.54 21.99", "Ir 3.31 9.21 22.11", "Ir 3.31 2.05 22.32", "Ir 5.54 7.71 22.49", "Ir 5.55 0.54 22.60", "Ir 1.13 6.15 22.70", "Ir 3.31 11.79 22.82", "Ir 3.34 4.61 22.87", "Ir 5.51 10.23 23.28", "Ir 5.53 3.07 23.48", "Ir 7.77 8.71 23.71", "Ir 3.33 7.30 24.03", "Ir 3.32 0.01 24.06", "Ir 5.54 5.65 24.08", "Ir 1.15 1.72 24.09", "Ir 7.71 11.32 24.13"]}, "run_times": ["search for the boundary's low forms, on the learned potential NEP89 (in LAMMPS) and the learned potential PET-MAD, 2 runs: 503 to 810 s each on 16 vCPUs (AMD EPYC).", "r²SCAN relaxation of the bulk, in our DFT code (1 atoms): 14 s on 16 vCPUs (AMD EPYC).", "r²SCAN relaxation of one form of the boundary, with single points of it and of the perfect crystal, in our DFT code, 3 runs (144 atoms): 402 to 906 s each on 32 vCPUs (AMD EPYC, Intel Xeon).", "r²SCAN single points of the bicrystal and the perfect crystal, in our DFT code (144 atoms): 2,416 s on 32 vCPUs (AMD EPYC).", "search for the weakest cut, on the learned potential PET-MAD (144 atoms): 84 s on 16 vCPUs (Intel Xeon).", "r²SCAN relaxation and single point of the cleaved cell, in our DFT code (144 atoms): 14,549 s on 32 vCPUs (Intel Xeon).", "r²SCAN relaxation and single point of the cleaved cell, in our DFT code, in which at least one calculation stopped for want of memory (144 atoms): 2,429 s on 32 vCPUs (AMD EPYC).", "r²SCAN relaxation and single point of the cleaved cell, in our DFT code, 2 runs (85 to 144 atoms): 82 to 251 s each on one H100.", "PBEsol relaxation of the bulk, in our DFT code (1 atoms): 16 s on 16 vCPUs (AMD EPYC).", "PBEsol single points of the bicrystal and the perfect crystal, in our DFT code (144 atoms): 66 s on one H100.", "PBEsol single point of the cleaved cell, in our DFT code (144 atoms): 47 s on one H100.", "RPBE relaxation of the bulk, in our DFT code (1 atoms): 12 s on 16 vCPUs (AMD EPYC).", "RPBE single points of the bicrystal and the perfect crystal, in our DFT code (144 atoms): 58 s on one H100.", "RPBE single point of the cleaved cell, in our DFT code (144 atoms): 36 s on one H100.", "r²SCAN single points of the bicrystal and the perfect crystal, in our DFT code, 2 runs (144 atoms): 96 to 141 s each on one H100.", "search for the perfect crystal's weakest flat cut, on the learned potential PET-MAD (85 atoms): 51 s on 8 vCPUs (AMD EPYC)."]}